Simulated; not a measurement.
{"material": "4 layers of H-MoTe₂, stacked as AbA BcB CaC AbA, in a vertical field", "series": ["4 layers of H-MoTe₂, stacked as AbA BcB CaC AbA: the vertical field changes"], "method": "Plane-wave PAW DFT in VASP, for free-standing layers, in r²SCAN+rVV10, rev-vdW-DF2 and LDA at 380 eV and 12×12 k-points. Each method's structures were relaxed with no field or carriers, and their atoms are held, so only the electrons respond. A uniform field is applied across the layers, with a dipole correction. The stated field is the one in the vacuum, which is D/ε₀, and is positive upward. HSE06 gives single points on the r²SCAN+rVV10 structures, at 350 eV and 6×6 k-points. Levels are generalised Kohn–Sham ones, on the mesh and the lines of symmetry, or for HSE06 on its mesh and at the main method's edges and valleys. There is no spin or spin–orbit coupling. Each layer's type of structure is assumed, and it may never have been made in that form. The FFT grids are set by hand, so that compared runs share them, and VASP warns wherever one is under its accurate size.", "definitions": "A stacking's letters are its planes' sites from the bottom, with capitals for the anions and a space between layers. The potential's step is the electrostatic potential in the vacuum above less that below, and so is positive where the dipole points up. Here the applied field's own drop is taken out, so the step has the layers' own dipole and the induced one. The screened thickness is the step's slope against the field, which for a uniform slab is its thickness times 1 − 1/ε. A gap is null where it wasn't calculated, or where the vacuum's own levels come near the conduction edge. Each list runs over the stated points.", "known_errors": ["The response to a field wasn't checked against measurements. With no field, r²SCAN+rVV10's steps are 10% off measured ones in bilayers and 20% in thicker stacks, for BN and dichalcogenides. It puts MoS₂'s above those of WS₂, MoSe₂ and WSe₂, where the one study of all four puts it lowest.", "With the atoms held, the lattice's own response is missing.", "Band edges and gaps weren't checked against measurements. These methods' gaps, HSE06's included, are usually under a free layer's quasiparticle gap."], "fields_V_per_nm": [-2, -1, -0.4, 0, 0.4, 1, 2], "stack": {"potential's_step_mV": {"r²SCAN+rVV10": [-5198.7, -2670.0, -1165.6, -157.6, 850.4, 2362.3, 4883.0], "rev-vdW-DF2": [-5295.5, -2734.8, -1199.7, -175.8, 848.1, 2383.5, 4943.3], "LDA": [-5276.1, -2742.3, -1222.4, -209.0, 804.3, 2324.0, 4858.0], "HSE06": [-5159.5, null, null, -157.6, null, null, 4843.2]}, "screened_thickness_A": {"r²SCAN+rVV10": 25.2, "rev-vdW-DF2": 25.6, "LDA": 25.34, "HSE06": 25.01}, "gap_eV": {"r²SCAN+rVV10": [0.834, 1.024, 1.031, 1.007, 0.926, 0.774, 0.521], "rev-vdW-DF2": [0.794, 0.852, 0.841, 0.815, 0.778, 0.689, 0.519], "LDA": [0.777, 0.805, 0.783, 0.755, 0.722, 0.662, 0.537], "HSE06": [1.137, null, null, 1.336, null, null, 0.823]}}, "r²SCAN+rVV10_structure_of_the_stack": {"cell_A": [[3.0624, -1.7681, 0.0], [3.0624, 1.7681, 0.0], [0.0, 0.0, 38.0]], "fractional_positions": {"Te": "0.0000 0.0000 0.1700; 0.0000 0.0000 0.2646; 0.3333 0.3333 0.3585; 0.3333 0.3333 0.4531; 0.6667 0.6667 0.5469; 0.6667 0.6667 0.6415; 0.0000 0.0000 0.7354; 0.0000 0.0000 0.8301", "Mo": "0.3333 0.3333 0.2173; 0.6667 0.6667 0.4058; 0.0000 0.0000 0.5942; 0.3333 0.3333 0.7827"}}, "run_times": ["r²SCAN+rVV10 relaxation in VASP, 2 runs (3 atoms): 48 to 109 s each on 8 vCPUs (AMD EPYC, Intel Xeon).", "r²SCAN+rVV10 relaxation in VASP (12 atoms): 569 s on 16 vCPUs (AMD EPYC).", "r²SCAN+rVV10 single point and bands in a field in VASP, 6 runs (12 atoms): 176 to 2,194 s each on 32 vCPUs (AMD EPYC, Intel Xeon).", "r²SCAN+rVV10 single point and bands in VASP (12 atoms): 291 s on 32 vCPUs (AMD EPYC).", "rev-vdW-DF2 relaxation in VASP, 2 runs (3 to 12 atoms): 74 to 529 s each on 8 vCPUs (AMD EPYC).", "rev-vdW-DF2 single point and bands in a field in VASP, 6 runs (12 atoms): 253 to 1,214 s each on 16 vCPUs (AMD EPYC).", "rev-vdW-DF2 single point and bands in VASP (12 atoms): 185 s on 16 vCPUs (AMD EPYC).", "LDA relaxation in VASP, 2 runs (3 to 12 atoms): 40 to 542 s each on 8 vCPUs (AMD EPYC).", "LDA single point and bands in a field in VASP, 6 runs (12 atoms): 165 to 1,012 s each on 16 vCPUs (AMD EPYC, Intel Xeon).", "LDA single point and bands in VASP (12 atoms): 207 s on 16 vCPUs (AMD EPYC).", "HSE06-D3(BJ) single point in VASP, 3 runs (12 atoms): 983 to 2,372 s each on 32 vCPUs (AMD EPYC, Intel Xeon)."]}